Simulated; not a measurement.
{"formula": "NiFe2O4", "space_group": "Imma", "property": "band gap", "method": {"name": "HSE06, without phonons or spin–orbit coupling", "program": "dft", "known_error": "In our tests on 44 magnetic insulators of 3d metals, HSE06 missed the measured gap, mostly an edge of absorption, by 0.7 eV on average, and was usually too wide."}, "notes": ["The least direct gap is taken within one spin.", "Excitations within a partly filled d shell can absorb light far below this gap.", "Coordinates of k are in the reciprocal axes of the conventional cell.", "The remaining notes are on the crystal's structure and ground state.", "r²SCAN+U can choose the wrong magnetic order, or give one to a crystal that really has none."], "structure": {"cell": {"a": 5.931, "b": 5.904, "c": 8.333}, "sites": [["Ni", "4a", 0, 0, 0], ["Fe", "4c", 0.25, 0.25, 0.25], ["Fe", "4e", 0, 0.25, 0.6211], ["O", "8h", 0, 0.0145, 0.2481], ["O", "8i", 0.2411, 0.25, 0.0095]], "relaxed_in": "r²SCAN+U (U = 2.4 eV on Ni and 2.5 eV on Fe)", "starting_structure": "a calculated one from the Materials Project"}, "values": {"band_gap_eV": 2.59, "gap_type": "between opposite spins", "valence_top_at": "Γ", "conduction_bottom_at": "Γ", "least_direct_gap_eV": 3.11, "least_direct_gap_at": "zone-boundary point k = (0, 0, 1)", "sizes_of_the_largest_moments_within_atomic_spheres_μB": {"Fe": 4.01, "Ni": 1.67}}, "measured": ["Measured on NiFe2O4 (Fd-3m): ordered moment 4.73 μB (for Fe, octahedral site, neutron diffraction).", "Measured on NiFe2O4 (Fd-3m): ordered moment 2.22 μB (for Ni, octahedral site, neutron diffraction).", "Measured on NiFe2O4 (inverse spinel, Fd-3m): ordered moment 4.86 μB (for Fe, tetrahedral A site, neutron diffraction).", "Measured on NiFe2O4 (inverse spinel, Fd-3m): ordered moment 2.22 μB (for Ni, neutron diffraction)."], "ground_state": {"method": "r²SCAN+U", "program": "dft", "energy_above_hull_meV_per_atom": 0, "band_gap_eV": 1.7, "magnetic_order": "ferrimagnetic"}, "notes_on_the_results": {"notes": ["The valence top is in the majority spin, and the conduction bottom in the other."]}, "run_times": {"this_property": ["HSE06 single point with band energies (14 atoms, 48 k-points, bands at 4 k-points, spin-polarised): 21 s on 16 vCPUs (AMD EPYC)."]}}